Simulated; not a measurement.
{"formula": "Fe2Ni2Ir", "space_group": "C2/m", "property": "optical response and colour of a metal", "method": {"name": "r²SCAN", "program": "dft", "known_error": "In our tests on 21 metals, its reflectance near 633 nm missed the measured one by 4 percentage points in the median, but by 19 to 28 in copper, TiN and AuAl₂, and in an earlier test by 38 in VN."}, "notes": ["The spectrum is that of independent particles, without local fields or spin–orbit coupling. The free electrons' damping isn't calculated, but taken as 0.1 eV. The transitions between bands are smeared by 0.1 eV, and their lifetimes, which would smooth peaks and dips, are left out.", "A reflectance is a flat surface's at normal incidence, and the colour is that of its mirror reflection in daylight. They and ε are means over polarisations. The film is free-standing and has that mean ε, and the sunlight is AM1.5G. The sphere is far smaller than the wavelength, and a value for a range is a mean over photon energy.", "These are the figures of the magnetic order that is given, and can change much with that order. The plasma energy and colour can be far off if the moments are false.", "The lowest plasmon is taken as the first energy at which ε₁ rises through zero with an ε₂ under 2, or under 5 if that zero is sharp.", "The remaining notes are on the crystal's structure and ground state.", "r²SCAN puts the magnetic metals Cr, Fe and Co too low in energy beside many of their compounds, so one that has been made can seem unstable, most of all where that element is among its competing phases.", "The magnetic orders were compared without spin–orbit coupling, which is strong on Ir, and can change which is lowest.", "r²SCAN can give a metal moments that are too large, or that the real one lacks, and can choose the wrong order."], "structure": {"cell": {"a": 7.979, "b": 3.642, "c": 5.697, "beta": 133.29}, "sites": [["Fe", "4i", 0.4096, 0, 0.2119], ["Ni", "4i", 0.197, 0, 0.5945], ["Ir", "2a", 0, 0, 0]], "relaxed_in": "r²SCAN", "starting_structure": "a calculated one from the Alexandria database"}, "values": {"unscreened_plasma_energy_of_free_electrons_eV": 4.55, "least_unscreened_plasma_energy_over_polarisations_eV": 4.49, "polarisation_of_plasmon_and_onset": "none, as they are those of the mean ε", "lowest_plasmon_eV": null, "interband_onset_eV": null, "reflectance_percent": {"450 nm": 60, "550 nm": 63, "633 nm": 66, "650 nm": 66}, "permittivity_at_633_nm": {"ε1": -8.7, "ε2": 31}, "interband_ε2": {"0.5 eV": 64, "0.75 eV": 51, "1 eV": 49, "1.25 eV": 43, "1.5 eV": 45, "2 eV": 30, "3 eV": 19, "5 eV": 6.2}, "plasmonic_quality_−ε1/ε2_at_633_nm": 0.28, "colour_CIELAB": {"L*": 84, "a*": 1, "b*": 3, "C*": 3}, "sunlight_absorbed_by_an_opaque_piece_percent": 35, "daylight_through_a_10_nm_film_percent": 16, "width_of_hyperbolic_range_eV": 0.0, "absorption_of_a_small_sphere_in_water_um2_per_um3": {"400 to 700 nm": 11, "700 to 1350 nm": 3.2}, "mean_interband_ε2_from_800_to_2500_nm": 49}, "ground_state": {"method": "r²SCAN", "program": "dft", "energy_above_hull_meV_per_atom": 76, "magnetic_order": "ferromagnetic"}, "notes_on_the_results": {"notes": ["The free electrons' plasma energy is 4.55 eV (4.6 at 59° from a, 4.6 along b and 4.5 at 16° from c). The mean ε₁ first rises through zero at 0.86 eV, but with an ε₂ of 54 that is too damped to count as a plasmon. The mean ε has no plasmon up to 24 eV.", "The mean ε₂ of the transitions between bands is already over 1 at 0.3 eV, the lowest energy that is looked at, so no onset is given.", "The absorption of a small sphere of it in water has no strong, clear peak between 0.5 and 5 eV, but rises to 86 μm² per μm³ by 5 eV. The sphere's plasmon needs ε₁ near −3.5 and a small ε₂.", "From 0.80 eV to 1.55 eV, ε₁ is negative for one polarisation and positive for another, and that is the widest of several such stretches. But to count as hyperbolic it has to be larger in size than ε₂ in both, and no such range is 0.05 eV wide. Within that stretch it comes nearest at 1.08 eV, where ε is −10 + 52i at 66° from a and 8.1 + 41i at 23° from c."]}, "run_times": {"this_property": ["r²SCAN single point with independent-particle optics (5 atoms, 1,512 k-points, 756-point k-mesh for the optics, 94 bands, k·p interpolation between the k-points, spin-polarised): 74 s on 16 vCPUs (AMD EPYC)."]}}